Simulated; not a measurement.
{"formula": "AgCd2AlTe4", "space_group": "I-42m", "property": "band gap", "method": {"name": "HSE06, without phonons or spin–orbit coupling, but for the values that name the coupling", "program": "dft", "known_error": "In our tests on 80 compounds of Cu or Ag, HSE06 missed the measured gap by 0.35 eV on average, and was usually too narrow."}, "notes": ["The change that spin–orbit coupling makes to the gap is from HSE06 made self-consistent with it."], "values": {"band_gap_eV": 1.83, "gap_type": "direct", "valence_top_at": "Γ", "conduction_bottom_at": "Γ", "least_direct_gap_eV": 1.83, "band_gap_with_spin_orbit_eV": 1.58, "least_direct_gap_with_spin_orbit_eV": 1.58}, "structure": {"cell": {"a": 6.431, "c": 12.524}, "sites": [["Ag", "2a", 0, 0, 0], ["Cd", "4d", 0, 0.5, 0.25], ["Al", "2b", 0, 0, 0.5], ["Te", "8i", 0.239, 0.239, 0.3825]], "relaxed_in": "r²SCAN+rVV10", "starting_structure": "a calculated one, made by putting other elements into a structure from the Materials Project or the Crystallography Open Database and relaxing it with the learned potential PET-OMat"}, "ground_state": {"method": "r²SCAN+rVV10", "program": "dft", "energy_above_hull_meV_per_atom": 1, "band_gap_eV": 1.41, "band_gap_with_spin_orbit_eV": 1.21, "magnetic_order": "none"}, "run_times": {"this_property": ["HSE06 single point with band energies, 2 runs (8 atoms, bands at 1 k-point): 26 s (16 k-points) and 62 s (75 k-points) on 16 vCPUs (AMD EPYC).", "HSE06+SOC single point with band energies (8 atoms, 16 k-points, bands at 1 k-point): 85 s on 16 vCPUs (AMD EPYC).", "Together these used 46 vCPU-minutes."]}}